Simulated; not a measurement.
{"formula": "AgRuF5", "space_group": "C2/c", "property": "phonon spectrum", "method": {"name": "harmonic phonons by finite displacements in r²SCAN", "program": "Our DFT code for the forces and phonopy 4.13 for the interpolation, with our own scripts for the force constants and sums", "known_error": "In our tests of r²SCAN, 11 of 136 crystals with a measured structure had an imaginary mode, and in 7 crystals whose lowest mode was at 20i to 73i cm⁻¹, VASP's lay within 9 cm⁻¹ of it."}, "notes": ["The force constants are from frozen waves at 6 distinct wavevectors, on a superlattice that is at least 11 Å across.", "The LO–TO splitting is from Born charges and ε∞ found by perturbation theory in our DFT code with PBEsol+U, on the crystal as relaxed in PBEsol+U, with a U of 3.5 eV on Ru, so the longitudinal modes and the highest frequency are less sure than the rest.", "The optical frequencies at Γ are without the shift of the longitudinal modes.", "The zone's boundary is listed only where a wave doubles the cell.", "The dispersion's lines are in the reciprocal axes of the conventional cell, and run from Γ up to the wave that doubles the primitive cell. A point with * is interpolated, which is least sure for the lowest branches, and can make a real mode imaginary. At ζ = 0 the longitudinal modes have their shift for that direction.", "A negative frequency is an imaginary one.", "Wavevectors q are in the reciprocal axes of the conventional cell.", "The remaining notes are on the crystal's structure and ground state.", "r²SCAN can choose the wrong magnetic order, or give one to a crystal that really has none."], "caution": "Some of these results are doubtful; see the notes after them.", "structure": {"cell": {"a": 9.015, "b": 6.755, "c": 7.583, "beta": 111.43}, "sites": [["Ag", "4e", 0, 0.4711, 0.25], ["Ru", "4a", 0, 0, 0], ["F", "4e", 0, 0.0874, 0.25], ["F", "8f", 0.0519, 0.2776, 0.9847], ["F", "8f", 0.2158, 0.0645, 0.6117]], "relaxed_in": "r²SCAN", "starting_structure": "a calculated one from the Alexandria database"}, "values": {"has_imaginary_modes": true, "most_imaginary_frequency_cm-1": -43, "most_imaginary_at": "q = (1, 0, 0)", "highest_frequency_cm-1": 682, "optical_frequencies_at_gamma_cm-1": [-36, 38, 68, 73, 82, 91, 96, 100, 112, 115, 115, 133, 146, 155, 159, 175, 199, 203, 205, 214, 229, 235, 239, 240, 258, 287, 293, 295, 425, 520, 521, 526, 545, 547, 568, 600, 602, 625, 629], "highest_longitudinal_frequency_at_gamma_cm-1": 682, "frequencies_at_zone_boundary_cm-1": {"q = (1, 0, 0)": [-43, 19, 21, 36, 39, 56, 86, 91, 94, 95, 97, 111, 118, 123, 126, 148, 150, 155, 175, 198, 203, 203, 218, 234, 234, 238, 246, 261, 289, 290, 297, 424, 522, 530, 539, 547, 553, 567, 600, 600, 632, 649], "q = (1/2, 1/2, 0)": [-41, 37, 42, 52, 52, 57, 68, 73, 83, 88, 92, 113, 116, 127, 130, 148, 162, 172, 173, 201, 203, 210, 219, 234, 237, 238, 241, 258, 282, 292, 295, 425, 512, 524, 543, 550, 564, 567, 597, 603, 625, 664], "q = (1/2, 1/2, 1/2)": [14, 36, 36, 39, 52, 60, 86, 87, 93, 97, 101, 103, 121, 124, 129, 133, 168, 177, 190, 191, 204, 207, 218, 223, 233, 239, 251, 251, 270, 272, 370, 371, 513, 519, 551, 560, 568, 573, 599, 602, 632, 647], "q = (0, 0, 1/2)": [25, 25, 44, 44, 59, 59, 82, 82, 95, 95, 102, 102, 118, 118, 130, 130, 166, 166, 190, 190, 204, 204, 217, 217, 239, 239, 247, 247, 276, 276, 374, 374, 519, 519, 536, 536, 572, 572, 601, 601, 637, 637], "q = (1, 0, 1/2)": [28, 28, 44, 44, 52, 52, 87, 87, 92, 92, 105, 105, 124, 124, 129, 129, 163, 163, 191, 191, 204, 204, 220, 220, 238, 238, 250, 250, 274, 274, 371, 371, 528, 528, 543, 543, 563, 563, 601, 601, 642, 642]}, "dispersion_cm-1": {"(ζ, 0, 0)": {"ζ = 0": [-36, 0, 0, 0, 38, 68, 74, 82, 91, 96, 100, 115, 115, 118, 133, 146, 155, 159, 175, 201, 203, 205, 214, 229, 237, 239, 240, 258, 288, 293, 295, 425, 520, 521, 528, 545, 547, 568, 600, 602, 629, 682], "ζ = 1/2*": [-38, -11, 13, 44, 46, 55, 70, 80, 87, 95, 107, 108, 116, 124, 130, 145, 155, 158, 176, 197, 202, 208, 217, 232, 234, 240, 242, 256, 288, 292, 296, 425, 521, 526, 529, 546, 550, 568, 596, 608, 631, 662], "ζ = 1": [-43, 19, 21, 36, 39, 56, 86, 91, 94, 95, 97, 111, 118, 123, 126, 148, 150, 155, 175, 198, 203, 203, 218, 234, 234, 238, 246, 261, 289, 290, 297, 424, 522, 530, 539, 547, 553, 567, 600, 600, 632, 649]}, "(0, ζ, 0)": {"ζ = 0": [-36, 0, 0, 0, 38, 68, 73, 82, 91, 96, 100, 112, 115, 130, 133, 146, 155, 159, 175, 199, 205, 206, 214, 235, 236, 239, 241, 258, 287, 295, 295, 425, 520, 521, 526, 547, 568, 600, 602, 602, 625, 635], "ζ = 1/2*": [-42, 23, 44, 48, 50, 59, 71, 79, 81, 100, 102, 112, 113, 121, 131, 147, 164, 168, 175, 199, 207, 208, 218, 236, 236, 237, 240, 261, 283, 292, 295, 425, 512, 522, 544, 550, 569, 582, 602, 605, 631, 639], "ζ = 3/4*": [-43, 28, 34, 37, 43, 67, 75, 81, 86, 98, 102, 112, 119, 119, 128, 148, 159, 160, 174, 198, 205, 205, 218, 234, 236, 237, 244, 261, 286, 290, 296, 425, 516, 527, 540, 549, 568, 571, 601, 601, 630, 646], "ζ = 1": [-43, 19, 21, 36, 39, 56, 86, 91, 94, 95, 97, 111, 118, 123, 126, 148, 150, 155, 175, 198, 203, 203, 218, 234, 234, 238, 246, 261, 289, 290, 297, 424, 522, 530, 539, 547, 553, 567, 600, 600, 632, 649]}, "(0, 0, ζ)": {"ζ = 0": [-36, 0, 0, 0, 38, 68, 81, 82, 91, 96, 100, 115, 115, 115, 133, 146, 155, 159, 177, 199, 203, 205, 214, 229, 236, 239, 240, 258, 293, 295, 298, 425, 520, 521, 526, 545, 568, 585, 600, 602, 629, 650], "ζ = 1/4*": [-13, 17, 25, 42, 46, 66, 77, 81, 90, 100, 101, 109, 110, 118, 133, 139, 161, 164, 180, 199, 200, 206, 213, 227, 236, 238, 244, 253, 279, 286, 330, 411, 519, 520, 530, 542, 569, 580, 600, 601, 631, 645], "ζ = 1/2": [25, 25, 44, 44, 59, 59, 82, 82, 95, 95, 102, 102, 118, 118, 130, 130, 166, 166, 190, 190, 204, 204, 217, 217, 239, 239, 247, 247, 276, 276, 374, 374, 519, 519, 536, 536, 572, 572, 601, 601, 637, 637]}}, "density_of_states": {"bin_width_cm-1": 40, "percent_of_modes": [5, 10, 14, 8, 9, 14, 7, 3, 1, 1, 2, 0, 3, 7, 6, 6, 2], "percent_imaginary": 1.7}, "mean_frequency_cm-1": null, "zero_point_energy_meV_per_atom": null, "vibrational_entropy_J_per_K_mol_atoms": null, "isochoric_heat_capacity_J_per_K_mol_atoms": null}, "ground_state": {"method": "r²SCAN", "program": "our DFT code", "energy_above_hull_meV_per_atom": 15, "magnetic_order": "antiferromagnetic"}, "notes_on_the_results": {"notes": ["There are imaginary modes at 3 of the 6 wavevectors that were calculated. The lowest calculated mode is 43i cm⁻¹ at the zone-boundary point q = (1, 0, 0). It has 99% of its kinetic energy on F. F moves furthest. So the crystal would distort at 0 K, unless zero-point motion prevents it. Heat can make such a structure stable, which harmonic phonons can't show.", "The sums over the modes don't count as values, since they need every mode to be real. With every imaginary mode, which is 1.7% of all, taken as a real one of the same size, the sums over the zone give a mean frequency of 259 cm⁻¹, a zero-point energy of 48.2 meV per atom, and at 298 K an entropy of 30.3 and a heat capacity of 21.1 J/(K·mol of atoms). The lowest gap in the spectrum runs from 261 to 269 cm⁻¹.", "The forces are those of its calculated antiferromagnetic order at 0 K.", "The remaining notes are on the crystal's structure and ground state.", "The crystal lies 15 meV per atom above another structure of this formula, one built by analogy with a form of AgGeF₅, in space group C2/c too but with its atoms arranged differently.", "Without a U, the gap in r²SCAN of a compound with moments on an open d shell can be several times too narrow.", "The ground state leaves out spin–orbit coupling, which is strong on Ru, and can change or remove the moments, and with them the order and any gap."]}, "run_times": {"this_property": ["Our DFT code, r²SCAN single point, 108 runs (spin-polarised): from 27 s (14 atoms, 288 k-points) to 2.7 min (28 atoms, 144 k-points) on 16 vCPUs (AMD EPYC), summing to 3.1 h.", "Our DFT code, PBEsol+U single point, 4 runs (14 atoms, spin-polarised): from 11 s (30 k-points, light settings) to 17 s (48 k-points) on 4 vCPUs (AMD EPYC), summing to 56 s.", "Our DFT code, PBEsol+U single point, 2 runs (14 atoms, spin-polarised): 15 s (196 k-points) and 19 s (240 k-points) on 16 vCPUs (AMD EPYC).", "Our DFT code, PBEsol+U search for the lowest filling of the orbitals, 2 runs (14 atoms, spin-polarised, light settings): 8 s (12 k-points) and 45 s (16 k-points) on 4 vCPUs (AMD EPYC).", "Our DFT code, PBEsol+U relaxation, 2 runs (14 atoms, spin-polarised): 14 s (84 k-points, 2 steps) and 19 s (48 k-points, 9 steps) on 16 vCPUs (AMD EPYC).", "Our DFT code, PBEsol+U single point with band energies, 2 runs (14 atoms, 196 k-points, spin-polarised): 20 s (bands at 89 k-points) and 36 s (bands at 343 k-points) on 16 vCPUs (AMD EPYC).", "Our DFT code, PBEsol+U DFPT permittivity and Born charges with their ground state (14 atoms, 100 k-points, further k-points of its own for the field's response, spin-polarised): 80 s on 16 vCPUs (AMD EPYC).", "phonopy, phonon spectrum and thermal properties from given force constants (14 atoms): 5 s on 4 vCPUs (AMD EPYC).", "phonopy, phonon density of states from given force constants (14 atoms): 3 s on 4 vCPUs (AMD EPYC).", "phonopy, phonon dispersion from given force constants (14 atoms): 2 s on 4 vCPUs (AMD EPYC).", "Together these used 51 vCPU-hours."]}}